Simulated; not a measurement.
{"material": "amorphous SiO₂/largely crystalline HfO₂ with an oxide layer of 50% Nb and 50% Tl", "family": "dipole layers between amorphous silica and largely crystalline hafnia", "design": {"dopant": "Nb", "codopant": "Tl", "share": 50}, "added_cations_1e14_per_cm2": {"Nb": 3.63, "Tl": 3.63}, "method": "Learned potentials made this structure. NEP89 quenched the two films, and PET-MAD relaxed them, and then, with every mass set to 25 u, melted the middle of the stack at 5000 K, held it at 3200 K for 4.5 ps, cooled it to 1400 K in 9 ps and then to 100 K, and relaxed it. r²SCAN at 500 eV (PAW, Γ point, dipole correction) then relaxed it for up to 12 steps, towards 0.12 eV/Å. Atoms tagged 0 stayed where the potentials put them, and those tagged 2 moved as one body. The undoped stacks' and crystalline oxides' values were calculated beforehand in the DFT code, with the same PAW files. A threshold shift is the vacuum step of a blank, which is the same stack with a layer of HfO₂, less this stack's.", "check_against_measurements": "This method missed its check: for six elements, differences between mean shifts were 0.32 V off, where 0.25 was allowed and predicting no change gives 0.44. That supports a large change's direction, and not its size. The other quantities are unchecked. No measured shift was compared for Nb. No measured shift was compared for Tl.", "limits": "There is no silicon channel, gate metal or fixed charge, and the layer was put at the interface by hand. The potentials have no explicit long-range electrostatics. PET-MAD's energies favour large dipoles more than r²SCAN's do, so it probably exaggerates differences between layers. The slab's free faces can set its gap. The melt's height is fixed by an assumed volume for each oxide, which the added thickness mostly repeats.", "note": "This is one small glass. Its step scatters from glass to glass by 0.6 to 1.2 V, depending on the layer, so only the mean of many is a prediction. A state's shares are as the DFT code divides it among the atoms, and another division would give other shares.", "zero_of_the_shifts": "The blank only adds HfO₂ to HfO₂, which should shift nothing, yet its vacuum step lies 0.26 ± 0.05 V from that of the stack with no layer, for an unknown cause. So the zero of these shifts is unsure by about that much, and those from the blank were mostly more negative than the measured ones.", "threshold_shift_of_all_cells_V": {"mean": -0.577, "standard_error": 0.077, "cells": 125, "mean_from_the_stack_with_no_layer": -0.313}, "r2SCAN": {"vacuum_step_hafnia_less_silica_eV": -1.252, "slab_gap_eV": 3.068, "highest_filled_state_shares": {"Si": 0.04, "O": 0.69, "Hf": 0.0, "Nb": 0.01, "Tl": 0.27}, "lowest_empty_state_shares": {"Si": 0.02, "O": 0.31, "Hf": 0.02, "Nb": 0.62, "Tl": 0.04}, "threshold_shift_V": -0.89, "largest_force_left_eV_per_angstrom": 0.05, "dopants": {"Nb": {"effective_coordination_number": 4.71, "oxygen_bond_angstrom": 1.917, "share_of_its_oxygens_on_Si": 0.5, "share_of_its_oxygens_on_Hf": 0.33}, "Tl": {"effective_coordination_number": 3.15, "oxygen_bond_angstrom": 2.621, "share_of_its_oxygens_on_Si": 0.47, "share_of_its_oxygens_on_Hf": 0.53}}, "Si_O_Si_bridges": 41, "oxygens_on_one_Si": 14, "O_O_bonds": 0}, "structure_from_the_learned_potentials": {"cell_angstrom": [10.5, 10.5, 30.0], "elements": "Si Si O O O Si O Si Si O O Si O O Si O O O O O O Si O O Si Si Si Si O O O Si O O O O Si O Si O O O O O Si O O O Si O O Si O Si O O Si O O O Si O Si O O O O O Si O Si O Hf O Hf O O O O O O O O O Hf Hf Hf Hf O O O O O O O Hf Hf Hf O O O O O Hf Hf O O O O Hf O Hf O O O Hf O Hf Hf O Hf O O Hf O O O O Hf Hf Hf O Hf O O O O O Hf O Hf O O O Nb Nb O O Tl O O Nb O O Tl O Tl O O Tl Nb O O O", "tags": "11010011101110000100101101000010011000100000001101111100010111110011101111111111112121212122211211222122222122221212212212121221212111212111122211111111111111111111", "positions_angstrom": [[10.007, 2.917, 12.635], [5.65, 7.458, 9.772], [6.332, 1.3, 5.466], [4.816, 2.103, 18.56], [5.314, 8.679, 8.673], [4.929, 1.329, 6.319], [4.314, 2.406, 11.722], [7.931, 4.141, 10.819], [2.634, 9.226, 12.861], [9.841, 3.925, 7.193], [7.549, 5.592, 11.415], [7.786, 7.082, 14.659], [8.876, 2.183, 13.534], [1.359, 10.039, 5.712], [8.41, 9.022, 7.66], [3.289, 8.158, 5.892], [5.456, 6.79, 6.689], [0.682, 6.504, 12.47], [3.045, 9.826, 7.905], [9.927, 9.384, 7.231], [4.434, 6.469, 10.189], [8.284, 3.799, 7.654], [2.353, 1.395, 10.2], [7.859, 8.722, 14.783], [10.483, 0.13, 6.357], [1.21, 7.204, 11.099], [7.74, 1.018, 6.24], [6.879, 6.454, 7.383], [4.402, 2.863, 6.399], [0.426, 1.409, 7.228], [10.426, 0.256, 9.854], [3.821, 6.833, 6.672], [3.861, 0.31, 5.629], [6.772, 3.09, 11.257], [1.318, 9.319, 13.864], [8.003, 7.577, 7.055], [0.567, 2.962, 7.619], [3.082, 6.84, 8.15], [0.745, 1.615, 10.227], [7.867, 2.301, 7.226], [8.279, 9.181, 9.252], [9.19, 0.723, 5.486], [6.716, 6.516, 9.003], [3.444, 5.372, 6.045], [4.472, 10.071, 8.678], [1.948, 3.514, 7.044], [7.567, 7.76, 18.972], [4.492, 0.066, 10.23], [2.856, 9.693, 6.275], [2.355, 8.317, 11.547], [9.334, 3.84, 11.517], [3.27, 5.797, 9.33], [6.097, 7.668, 11.351], [6.067, 2.808, 17.807], [8.104, 3.951, 9.246], [0.556, 2.949, 9.237], [3.469, 4.04, 6.995], [8.974, 9.558, 11.785], [7.447, 10.14, 7.022], [0.089, 8.055, 10.266], [6.284, 6.23, 12.195], [3.586, 8.514, 13.993], [5.524, 3.35, 12.262], [0.458, 1.928, 11.803], [3.98, 4.497, 8.5], [5.157, 0.792, 7.853], [1.912, 5.962, 10.226], [9.029, 6.283, 14.021], [3.592, 1.059, 11.161], [7.414, 4.981, 6.958], [9.57, 9.388, 10.343], [6.52, 6.698, 13.732], [9.357, 3.844, 19.178], [5.974, 0.062, 20.594], [7.81, 6.426, 20.521], [9.474, 5.27, 20.693], [9.265, 7.913, 20.909], [6.219, 1.971, 16.411], [8.313, 5.45, 18.386], [5.89, 2.55, 20.935], [6.046, 5.509, 19.898], [8.15, 3.797, 15.726], [2.382, 9.544, 24.526], [9.268, 8.814, 17.247], [2.38, 2.86, 23.0], [7.556, 1.314, 20.38], [5.879, 8.109, 23.006], [9.842, 6.494, 17.257], [4.13, 6.706, 22.52], [0.375, 5.101, 18.611], [9.381, 9.54, 24.531], [7.63, 9.228, 22.713], [2.379, 1.484, 24.473], [9.292, 0.173, 20.668], [2.186, 6.215, 14.754], [4.132, 0.195, 24.098], [9.4, 9.15, 19.342], [4.325, 1.332, 20.36], [2.38, 6.734, 24.476], [0.63, 9.227, 22.71], [0.633, 6.707, 22.519], [3.176, 0.194, 12.47], [0.63, 3.978, 22.708], [5.88, 2.861, 23.0], [7.631, 0.193, 24.099], [2.378, 4.292, 24.527], [7.628, 6.708, 22.52], [0.103, 2.336, 18.646], [4.129, 1.456, 22.516], [7.631, 5.444, 24.099], [0.633, 1.456, 22.515], [9.38, 2.86, 23.0], [2.393, 7.906, 20.847], [5.882, 4.289, 24.529], [0.308, 7.61, 18.782], [4.13, 5.444, 24.101], [7.632, 1.456, 22.516], [2.329, 8.68, 18.862], [0.631, 5.443, 24.098], [9.381, 6.731, 24.473], [5.908, 9.115, 19.158], [4.131, 3.978, 22.712], [2.655, 6.636, 18.829], [9.38, 8.11, 23.004], [2.409, 1.993, 20.655], [4.133, 9.23, 22.709], [9.38, 1.48, 24.469], [7.491, 2.721, 18.72], [2.381, 8.11, 23.003], [6.412, 6.101, 17.849], [0.631, 0.195, 24.096], [2.5, 8.821, 16.824], [4.153, 6.438, 20.341], [0.861, 10.078, 19.29], [5.88, 9.538, 24.534], [3.89, 9.941, 19.261], [9.381, 4.29, 24.527], [9.311, 2.654, 20.844], [0.52, 1.319, 20.326], [0.227, 7.51, 15.612], [1.003, 6.189, 20.35], [5.881, 1.478, 24.468], [7.631, 3.978, 22.71], [5.878, 6.729, 24.475], [7.493, 2.432, 14.923], [7.83, 9.687, 16.461], [6.015, 2.899, 13.749], [0.016, 5.06, 16.048], [4.177, 0.441, 15.911], [8.427, 0.807, 15.797], [7.708, 10.336, 18.715], [0.343, 5.692, 14.222], [7.682, 6.675, 16.255], [0.396, 3.866, 13.628], [2.553, 4.392, 17.55], [2.606, 5.142, 20.785], [6.984, 10.193, 12.532], [6.054, 9.428, 16.983], [5.215, 4.966, 12.286], [0.395, 1.951, 16.08], [2.011, 8.069, 15.187], [5.694, 4.34, 17.396], [4.965, 7.37, 18.436], [5.744, 7.894, 20.882]]}, "structure_after_r2SCAN": {"cell_angstrom": [10.5, 10.5, 30.0], "elements": "Si Si O O O Si O Si Si O O Si O O Si O O O O O O Si O O Si Si Si Si O O O Si O O O O Si O Si O O O O O Si O O O Si O O Si O Si O O Si O O O Si O Si O O O O O Si O Si O Hf O Hf O O O O O O O O O Hf Hf Hf Hf O O O O O O O Hf Hf Hf O O O O O Hf Hf O O O O Hf O Hf O O O Hf O Hf Hf O Hf O O Hf O O O O Hf Hf Hf O Hf O O O O O Hf O Hf O O O Nb Nb O O Tl O O Nb O O Tl O Tl O O Tl Nb O O O", "tags": "11010011101110000100101101000010011000100000001101111100010111110011101111111111112121212122211211222122222122221212212212121221212111212111122211111111111111111111", "positions_angstrom": [[10.012, 2.868, 12.589], [5.651, 7.459, 9.77], [6.332, 1.3, 5.466], [4.855, 1.938, 18.441], [5.314, 8.679, 8.673], [4.929, 1.329, 6.319], [4.292, 2.42, 11.683], [7.926, 4.129, 10.814], [2.632, 9.209, 12.789], [9.841, 3.925, 7.193], [7.542, 5.579, 11.404], [7.843, 7.044, 14.591], [8.89, 2.113, 13.478], [1.359, 10.039, 5.712], [8.41, 9.022, 7.66], [3.289, 8.158, 5.892], [5.456, 6.79, 6.689], [0.729, 6.511, 12.424], [3.045, 9.826, 7.905], [9.927, 9.384, 7.231], [4.437, 6.468, 10.186], [8.284, 3.799, 7.654], [2.362, 1.383, 10.158], [7.92, 8.673, 14.726], [10.483, 0.13, 6.357], [1.219, 7.203, 11.038], [7.74, 1.018, 6.24], [6.879, 6.454, 7.383], [4.402, 2.863, 6.399], [0.426, 1.409, 7.228], [10.444, 0.23, 9.8], [3.821, 6.833, 6.672], [3.861, 0.31, 5.629], [6.762, 3.081, 11.238], [1.342, 9.263, 13.817], [8.003, 7.577, 7.055], [0.567, 2.962, 7.619], [3.082, 6.84, 8.15], [0.754, 1.59, 10.186], [7.867, 2.301, 7.226], [8.279, 9.181, 9.252], [9.19, 0.723, 5.486], [6.716, 6.516, 9.003], [3.444, 5.372, 6.045], [4.472, 10.071, 8.678], [1.948, 3.514, 7.044], [7.612, 7.618, 18.836], [4.502, 0.063, 10.228], [2.856, 9.693, 6.275], [2.338, 8.353, 11.442], [9.33, 3.822, 11.506], [3.279, 5.793, 9.323], [6.107, 7.666, 11.344], [6.098, 2.679, 17.712], [8.104, 3.951, 9.246], [0.556, 2.949, 9.237], [3.469, 4.04, 6.995], [9.041, 9.546, 11.767], [7.447, 10.14, 7.022], [0.078, 8.019, 10.203], [6.274, 6.217, 12.175], [3.6, 8.418, 13.848], [5.513, 3.34, 12.238], [0.447, 1.869, 11.758], [3.98, 4.497, 8.5], [5.157, 0.792, 7.853], [1.912, 5.94, 10.198], [9.072, 6.239, 13.936], [3.59, 1.058, 11.138], [7.414, 4.981, 6.958], [9.595, 9.371, 10.308], [6.541, 6.665, 13.71], [9.405, 3.688, 19.037], [6.033, -0.107, 20.462], [7.864, 6.263, 20.381], [9.516, 5.092, 20.571], [9.31, 7.738, 20.775], [6.264, 1.841, 16.319], [8.354, 5.311, 18.273], [5.94, 2.37, 20.797], [6.094, 5.356, 19.76], [8.109, 3.782, 15.619], [2.432, 9.35, 24.388], [9.336, 8.724, 17.138], [2.43, 2.666, 22.863], [7.604, 1.155, 20.25], [5.93, 7.915, 22.869], [9.876, 6.382, 17.147], [4.18, 6.512, 22.383], [0.416, 4.952, 18.477], [9.432, 9.346, 24.393], [7.68, 9.034, 22.576], [2.43, 1.29, 24.335], [9.348, 0.011, 20.547], [2.234, 6.097, 14.683], [4.182, 0.001, 23.96], [9.461, 9.001, 19.229], [4.364, 1.149, 20.233], [2.431, 6.54, 24.338], [0.681, 9.033, 22.573], [0.683, 6.513, 22.382], [3.16, 0.197, 12.446], [0.68, 3.784, 22.57], [5.93, 2.667, 22.863], [7.682, -0.001, 23.961], [2.428, 4.098, 24.39], [7.679, 6.514, 22.382], [0.146, 2.179, 18.5], [4.179, 1.262, 22.379], [7.681, 5.25, 23.962], [0.683, 1.262, 22.377], [9.431, 2.666, 22.863], [2.45, 7.729, 20.715], [5.932, 4.095, 24.392], [0.364, 7.46, 18.676], [4.18, 5.25, 23.964], [7.682, 1.262, 22.378], [2.374, 8.519, 18.75], [0.681, 5.249, 23.961], [9.431, 6.537, 24.336], [5.95, 8.953, 19.031], [4.181, 3.784, 22.575], [2.699, 6.465, 18.698], [9.431, 7.916, 22.867], [2.454, 1.824, 20.539], [4.184, 9.036, 22.572], [9.431, 1.286, 24.332], [7.524, 2.591, 18.6], [2.432, 7.916, 22.866], [6.459, 5.958, 17.714], [0.682, 0.001, 23.959], [2.587, 8.674, 16.723], [4.2, 6.252, 20.206], [0.919, 9.924, 19.17], [5.93, 9.344, 24.397], [3.931, 9.783, 19.152], [9.431, 4.096, 24.39], [9.365, 2.487, 20.701], [0.568, 1.166, 20.182], [0.289, 7.411, 15.518], [1.052, 6.009, 20.216], [5.932, 1.284, 24.33], [7.681, 3.784, 22.573], [5.928, 6.535, 24.338], [7.496, 2.383, 14.849], [7.888, 9.652, 16.414], [5.994, 2.856, 13.712], [0.039, 4.954, 15.944], [4.198, 0.358, 15.922], [8.483, 0.769, 15.741], [7.772, 10.207, 18.586], [0.386, 5.625, 14.133], [7.749, 6.587, 16.168], [0.441, 3.797, 13.556], [2.554, 4.318, 17.284], [2.651, 4.97, 20.66], [7.068, 10.155, 12.526], [6.094, 9.346, 16.879], [5.204, 4.955, 12.274], [0.464, 1.748, 15.898], [2.08, 7.965, 15.083], [5.708, 4.201, 17.294], [5.01, 7.219, 18.301], [5.795, 7.719, 20.748]]}, "run_times": ["melt and quench of 2 cells with the learned potential PET-MAD, 64 runs (164 atoms): 2,164 to 11,485 s each on 4 vCPUs (AMD EPYC, Intel Xeon).", "r²SCAN relaxation, 126 runs (164 atoms): 118 to 1,470 s each on 16 vCPUs (AMD EPYC, Intel Xeon).", "HSE06 single point, 4 runs (164 atoms): 446 to 1,003 s each on 16 vCPUs (AMD EPYC, Intel Xeon)."]}